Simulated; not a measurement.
{"property": "adsorption energy", "adsorbate": "Ti(OiPr)4", "adsorbate_name": "tetraisopropoxotitanium", "adsorbate_formula": "C12H28O4Ti", "surface": "TiN(111), with a full layer of O in the places of the next N, and H on one O in three", "series": ["Adsorption of Ti(OiPr)4 on the metals, nitrides and oxides that meet in selective deposition, changing the surface", "Adsorption of Ti(OiPr)4 on TiN(111), changing how the surface is ended"], "definition": "The energy of the slab with one adsorbate, less those of the relaxed clean slab and the free adsorbate, so that a negative one means binding. It has no zero-point, thermal or spin–orbit term.", "method": "Plane-wave PAW DFT, with a dipole correction and Gaussian smearing of 0.2 eV, extrapolated to none. r²SCAN+rVV10 relaxed the slabs at a cutoff of 570 eV with a shifted 2×2 mesh, and their energies are single points with a shifted 3×3 mesh. rev-vdW-DF2 and vdW-DF2 each relaxed the lowest structure and its references again, with no search of its own (so a looser form may be lower in it) and with the slab scaled to its own lattice, at 510 eV (570 for vdW-DF2). The free adsorbate is in a box, at Γ with 0.01 eV of smearing, relaxed from a conformer that the learned potential OrbMol chose. The DFT code's cutoffs are the middle of a smooth edge, and its single points have its search for lower electronic states. The slab's runs have no spin, and that with the adsorbate was tested for a magnetic state.", "slab": "The slab was cut from the bulk crystal, with 7 atomic layers, of which 4 are Ti. The lowest 3 are held at the bulk's places. A held layer of O covers its back. Its pattern was then repeated in a wider cell. Its cell has 84 Ti, 63 N, 42 O and 7 H, and one adsorbate on one side, which is 0.62 per nm².", "search": "The learned potential PET-MAD with D3 and another learned potential proposed poses from 240 starts and 48 further moves. DFT took a few steps in 10 trials, and went on to relax 6. The search was for the whole molecule, and didn't look for its reactions, whose products may lie much lower. Starts were put in contact, so a barrier may lie between the gas and a structure here.", "known_errors": "This sort of face wasn't checked against measurements. On others r²SCAN+rVV10 mostly bound small adsorbates too strongly, with mean errors of 23% for atoms, radicals and CO on bare metals, 31% for other molecules there and 41% on bare conducting compounds. Against the RPA on its own structures, on Cu, Ru, Mo and TiN, r²SCAN+rVV10 bound molecules more strongly by 0.42 eV on average (44%, in 38 cases), and atoms and radicals by 0.45 eV (12%, in 17). rev-vdW-DF2 did so by 21% and 13%. In 70 random cases, two searches that were at least as thorough as this one differed by over 0.05 eV in five (by up to 1.2 eV, or about 50%), and in a sixth only one of them found a minimum with the molecule whole. So a lower structure is missed in a few per cent or more. In 25 cases, 1.3 to 2 times the area moved the energy by 0.02 eV on average (1%), and 0.19 at most. On ten metallic faces two more held layers moved CO's and O's energies by 0.06 eV on average (2%), and by 0.13 at most.", "notes": ["The full, ordered layer is an idealised ending."], "adsorption_energy_eV": {"r²SCAN+rVV10": -2.1, "rev-vdW-DF2": -1.81, "vdW-DF2": -1.49}, "agreement": "The 3 functionals agree on the sign. They span 0.61 eV, or 29% of r²SCAN+rVV10's value.", "log10_of_the_desorption_rate_per_s": {"about": "Only an estimate, which takes the binding energy for the barrier. Its prefactor of 1e16 per second is assumed, and could be off by two or three powers of ten. Each 0.1 eV of error in the energy is about another, and r²SCAN+rVV10 mostly binds too strongly, so the true rate is probably higher, and may lie outside the range. A reaction may come first.", "150 °C": {"r²SCAN+rVV10": -9, "range_over_the_functionals": [-9, -2]}, "300 °C": {"r²SCAN+rVV10": -2, "range_over_the_functionals": [-2, 3]}}, "in_r²SCAN+rVV10": {"geometry": {"about": "A bond here is a distance within 0.4 Å of the sum of two covalent radii, or 0.3 Å with H.", "binding": "Its Ti is bonded to 1 O of the surface. It accepts 3 hydrogen bonds.", "bonds_to_the_surface": {"adsorbate Ti (which had bonds to 4 O) to surface O (which had bonds to 3 Ti)": {"ang": [2.19], "bond_index_ICOBI": [0.35]}}, "hydrogen_bonds_ang": [{"surface O–H···O": 1.43}, {"surface O–H···O": 1.45}, {"surface O–H···O": 1.51}], "height_of_its_lowest_O_over_the_outermost_O_ang": 2.16, "its_most_changed_bonds_free_and_adsorbed_ang": {"Ti–O": [[1.801, 1.898], [1.814, 1.885], [1.806, 1.864], [1.796, 1.803]], "C–O": [[1.413, 1.44], [1.412, 1.436], [1.413, 1.436], [1.41, 1.41]]}, "largest_move_in_the_slab_but_for_H_ang": {"O": 0.17}, "shortest_distance_to_its_periodic_images_ang": 4.68}, "parts_of_the_energy_eV": {"straining_the_slab": 0.8, "straining_the_adsorbate": 1.06, "between_its_periodic_images_without_the_slab": -0.01, "joining_the_two_in_those_shapes": -3.95}, "rVV10's_term_within_the_whole_eV": -1.06, "bader_charges_e": {"net_on_the_adsorbate's_atoms": 0.09, "at_its_closest_bonds_before_and_after": {"adsorbate Ti (which had bonds to 4 O)": [2.27, 2.31], "surface O (which had bonds to 3 Ti)": [-1.23, -1.33]}}, "dipole_of_the_free_adsorbate_debye": 1.78, "work_function_clean_and_covered_eV": [3.53, 3.01], "other_relaxed_structures": [{"binding": "Its Ti is bonded to 1 O of the surface. It accepts 3 hydrogen bonds.", "closest_bonds": ["adsorbate Ti (which had bonds to 4 O) to surface O (which had bonds to 3 Ti), 2.19 Å"], "energy_from_the_same_zero_eV": -2.07}, {"binding": "No atom of it is within bonding distance of the surface. It accepts 2 hydrogen bonds.", "energy_from_the_same_zero_eV": -1.53}, {"binding": "It has become C12H29O4Ti (with H from the slab, bonded to the surface's O). Within the slab 1 O–H bond opened.", "energy_from_the_same_zero_eV": -2.09}], "structure": {"about": "In Å, from the slab's nearest atom, with z along the outward normal.", "cell_ang": [[13.688, 0.0, 0.0], [-6.844, 11.855, 0.0], [0.0, 0.0, 34.0]], "adsorbate": ["Ti 1.75 1.95 1.34", "C 2.77 2.48 5.24", "C 1.65 1.72 4.54", "C 0.29 2.11 5.11", "O 1.68 1.96 3.15", "H 3.74 2.23 4.82", "H 2.62 3.55 5.15", "H 2.77 2.22 6.30", "H 1.80 0.64 4.69", "H 0.12 3.18 4.97", "H -0.52 1.57 4.62", "H 0.26 1.90 6.18", "C -1.75 0.65 2.25", "C -0.39 -0.03 2.24", "C -0.49 -1.52 1.97", "O 0.42 0.59 1.23", "H -1.65 1.72 2.43", "H -2.25 0.51 1.29", "H -2.39 0.22 3.04", "H 0.11 0.13 3.20", "H 0.50 -1.96 1.85", "H -0.98 -2.01 2.82", "H -1.07 -1.74 1.07", "C 5.71 0.96 2.18", "C 4.24 0.57 2.27", "C 4.02 -0.92 2.05", "O 3.50 1.32 1.30", "H 6.27 0.47 2.97", "H 6.14 0.66 1.22", "H 5.83 2.04 2.29", "H 3.85 0.85 3.25", "H 4.43 -1.22 1.08", "H 2.95 -1.14 2.05", "H 4.50 -1.49 2.84", "C 3.54 4.66 2.21", "C 2.11 4.95 1.81", "C 1.23 5.42 2.95", "O 1.49 3.81 1.18", "H 3.99 5.56 2.63", "H 4.12 4.34 1.34", "H 3.58 3.87 2.97", "H 2.13 5.73 1.04", "H 1.64 6.33 3.40", "H 0.22 5.63 2.60", "H 1.18 4.65 3.72"], "nearest_atoms_of_the_slab": ["H 0.00 0.00 0.00", "H 0.90 4.40 -0.01", "H 4.29 1.37 0.01", "O 1.70 1.92 -0.84", "O 5.60 -1.46 -1.01", "O 3.65 4.18 -1.02", "O 0.71 4.74 -0.96", "O -0.24 -0.32 -0.96", "O 2.68 7.00 -1.01", "O -3.19 0.24 -1.01", "O 4.62 1.37 -0.95", "O -2.21 -2.59 -1.01", "O 7.56 0.80 -1.01", "O 2.67 -0.89 -1.02", "H 3.65 -3.72 0.06", "H 5.61 6.44 0.06", "O 0.72 -3.15 -1.01", "O -1.23 2.50 -1.01", "Ti 3.98 -1.94 -2.03", "Ti 5.98 0.20 -2.02", "O 3.65 -3.71 -0.90", "Ti 2.06 3.58 -2.06", "Ti -1.95 -0.92 -2.01", "Ti 1.05 6.51 -2.01", "Ti 0.08 1.42 -2.06", "O 5.60 6.44 -0.90", "H -4.17 3.05 0.06", "Ti 2.93 0.78 -2.05"]}}, "as_the_other_functionals_relaxed_it": {"rev-vdW-DF2": {"lattice_longer_by_percent": 0.1, "bond_from_its_Ti_to_O_ang": 2.23}, "vdW-DF2": {"lattice_longer_by_percent": 2.5, "bond_from_its_Ti_to_O_ang": 2.52}}, "orbital_levels_from_the_vacuum_eV": {"about": "An empty level within 1.2 eV of the vacuum is left out.", "r²SCAN+rVV10": {"free_adsorbate": {"highest_filled": -6.15, "lowest_empty": -1.46}}}, "runs_below": "They are those on the slab with its adsorbate, and any that ran out of memory. The references' had like inputs, and are left out with their warnings. The first steps were stopped after six on purpose, which the DFT code can call a failure.", "run_times": ["run in the DFT code that needed more memory, 2 runs: 260 to 941 s each on 8 vCPUs (AMD EPYC, Intel Xeon).", "relaxations with a learned potential, and not DFT (241 atoms): 115 s on one shared H100.", "search for poses with the learned potential PET-MAD-S 1.6.0 and D3 (241 atoms): 5,347 s on 16 vCPUs (AMD EPYC).", "r²SCAN+rVV10 first steps from several poses in the DFT code, 3 runs (241 atoms): 1,880 to 3,562 s each on 16 vCPUs (Intel Xeon).", "r²SCAN+rVV10 relaxation, 6 runs (241 atoms): 903 to 3,809 s each on 16 vCPUs (AMD EPYC, Intel Xeon).", "r²SCAN+rVV10 single point (241 atoms): 3,109 s on 60 vCPUs (AMD EPYC).", "r²SCAN+rVV10 single point, 4 runs (241 atoms): 567 to 1,278 s each on 32 vCPUs (AMD EPYC, Intel Xeon).", "rev-vdW-DF2 relaxation (241 atoms): 1,059 s on 16 vCPUs (Intel Xeon).", "rev-vdW-DF2 single point (241 atoms): 270 s on 32 vCPUs (Intel Xeon).", "vdW-DF2 relaxation (241 atoms): 1,475 s on 16 vCPUs (Intel Xeon).", "vdW-DF2 single point (241 atoms): 197 s on 32 vCPUs (AMD EPYC)."]}